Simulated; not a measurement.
{"title": "The resistivity that dilute Re adds to Nb", "method": "Plane-wave PAW DFT in our DFT code, at 570 eV with a Fermi–Dirac smearing of 0.1 eV. In a small cell of 64 sites, r²SCAN relaxed each defect from one or more shaken starts with no symmetry, and the lowest end was searched for lower electronic and magnetic states in each functional but LAK, which is run without spin, and only where r²SCAN finds no moment. A moment that gains under 0.01 eV is dropped. That form, and up to two within 0.2 eV of it, were then relaxed with their symmetry held in a large cell of 216 sites at the crystal's own lattice, which chose between them. The resistivity is that of a lone defect in the infinite metal, to all orders in the large cell's self-consistent potential (on 4×4×4 k-points), and is averaged over its equivalent sites and orientations. One at.% is one defect for each 100 of the crystal's atoms. PBEsol, RPBE and LAK take the same structure, scaled to their own volume of the crystal. It's the cold, dilute limit, with no phonons, clusters or Kondo effect, and with no spin–orbit coupling unless that is named.", "our tests": "In our r²SCAN tests on about ten symmetric defects in six good metals, a denser mesh or a smearing of 0.04 eV changed the resistivity by at most 2%, and a cell of half the size by at most 4% (or 5% for one very weak scatterer). On 28 impurities' places, about twice as many fresh starts of the same kinds found nothing lower by more than about 0.01 eV, but other kinds of start often did. The functionals' spread is no bound on the error. Where H, B, C, N, O, F, P, S, Cl or Ar stands for a host atom, it was also searched from farther off that site. That found a lower form or pair at about one site in five, as their records say. Other guests had that search only in a few roomy hosts. About 600 of the searched sites also had a wider search in VASP, which led to a still lower form or pair at about 4% of them, so some of the rest probably have one too.", "lab check": "This method passed its lab check on elemental metals. The main method differed from the measured residual resistivities of 67 solutes and vacancies, in 12 elemental metals, by 30% on average, where our limit for passing is 35%. The 6 vacancies were off by a factor of 1.6 on average (5 too high), and the 12 solutes in cobalt by a factor of 1.6 on average (11 too low). The worst was a magnetic solute, too low by a factor of 4.9 in r²SCAN, but within a quarter in three other functionals. The main method differed from 6 less certain values, among them Ru's only two, by a factor of 2.3 on average. We found no measurement for Rh, Ir or a compound.", "host": {"formula": "Nb", "structure": "bcc", "space group": "Im-3m (229)", "a, b and c in r²SCAN, Å": [3.304, 3.304, 3.304]}, "defects": [{"defect": "Re on the Nb site", "the added resistivity in the dilute limit, in µΩ·cm per at.%, as a mean over directions": {"r²SCAN": 1.04, "PBEsol": 0.978, "RPBE": 1.02, "LAK": 1.15}, "the methods' range, as % of their mean": 16, "that resistivity from the small cell, in r²SCAN": {"relaxed": 1.15, "with the host's atoms left on their sites": 0.684, "relaxed, with spin–orbit coupling": 1.19}, "the relaxed defect, in r²SCAN": {"nearest atoms' distances from it, Å (and those of their sites in the perfect crystal)": ["8 Nb at 2.80 (2.86)", "6 Nb at 3.30 (3.30)"], "largest move of a host atom, Å": 0.06, "swelling of the crystal at a fixed number of sites, Å³, from the stress": -4.5, "Bader charge, e": -1.57}, "search": {"starts": 1}}], "series": ["The resistivity of Re in place of an atom in conductors for wiring", "The resistivity of foreign atoms on the Nb site of Nb"], "structures, in r²SCAN": {"crystal": {"primitive vectors, Å": [[-1.6522, 1.6522, 1.6522], [1.6522, -1.6522, 1.6522], [1.6522, 1.6522, -1.6522]], "atoms, Å": ["Nb 0 0 0"], "supercell, in primitive vectors": [[6, 0, 0], [0, 6, 0], [0, 0, 6]]}, "Re on the Nb site": {"place in the crystal, Å": [0.0, 0.0, 0.0], "nearest atoms, from there": ["Re 0 0 0", "Nb 1.616 1.616 -1.616", "Nb -1.616 -1.616 1.616", "Nb 1.616 -1.616 1.616", "Nb -1.616 1.616 -1.616", "Nb -1.616 1.616 1.616", "Nb 1.616 1.616 1.616", "Nb 1.616 -1.616 -1.616", "Nb -1.616 -1.616 -1.616", "Nb 3.305 0 0", "Nb -3.305 0 0", "Nb 0 3.305 0", "Nb 0 0 3.305", "Nb 0 -3.305 0", "Nb 0 0 -3.305", "Nb 0 -3.299 3.299", "Nb 0 3.299 -3.299", "Nb -3.299 0 3.299", "Nb 3.299 3.299 0", "Nb 3.299 0 3.299", "Nb -3.299 3.299 0", "Nb 0 3.299 3.299", "Nb 0 -3.299 -3.299", "Nb 3.299 0 -3.299", "Nb 3.299 -3.299 0", "Nb -3.299 0 -3.299", "Nb -3.299 -3.299 0"]}}, "run_times": ["r²SCAN relaxation of the perfect crystal in our DFT code (1 atoms): 4 s on 8 vCPUs (AMD EPYC).", "r²SCAN relaxations from several starts, without symmetry, in our DFT code (64 atoms): 407 s on 16 vCPUs (AMD EPYC).", "r²SCAN search for lower electronic states in our DFT code (64 atoms): 465 s on 16 vCPUs (AMD EPYC).", "PBEsol stresses of the perfect crystal, for its volume, in our DFT code (1 atoms): 7 s on 8 vCPUs (AMD EPYC).", "PBEsol search for lower electronic states in our DFT code (64 atoms): 311 s on 16 vCPUs (AMD EPYC).", "RPBE stresses of the perfect crystal, for its volume, in our DFT code (1 atoms): 7 s on 8 vCPUs (AMD EPYC).", "RPBE search for lower electronic states in our DFT code (64 atoms): 223 s on 16 vCPUs (AMD EPYC).", "r²SCAN relaxation in our DFT code (216 atoms): 152 s on 16 vCPUs (AMD EPYC).", "r²SCAN residual resistivity in our DFT code, 3 runs (64 to 216 atoms): 47 to 405 s each on 16 vCPUs (AMD EPYC).", "PBEsol residual resistivity in our DFT code (216 atoms): 333 s on 16 vCPUs (AMD EPYC).", "RPBE residual resistivity in our DFT code (216 atoms): 312 s on 16 vCPUs (AMD EPYC).", "LAK stresses of the perfect crystal, for its volume, in our DFT code (1 atoms): 10 s on 8 vCPUs (AMD EPYC).", "LAK residual resistivity in our DFT code (216 atoms): 353 s on 16 vCPUs (AMD EPYC).", "r²SCAN+SOC residual resistivity in our DFT code (64 atoms): 376 s on 16 vCPUs (AMD EPYC).", "r²SCAN single point on the perfect supercell in our DFT code, 2 runs (64 to 216 atoms): 40 to 60 s each on 16 vCPUs (AMD EPYC, Intel Xeon).", "PBEsol single point on the perfect supercell in our DFT code (216 atoms): 57 s on 16 vCPUs (AMD EPYC).", "RPBE single point on the perfect supercell in our DFT code (216 atoms): 57 s on 16 vCPUs (AMD EPYC).", "r²SCAN stresses of the perfect crystal, for its volume, in our DFT code (1 atoms): 8 s on 8 vCPUs (AMD EPYC)."]}